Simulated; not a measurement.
{"formula": "Mn5Si3O12", "space_group": "I4_1/a", "property": "Bader charges", "method": {"name": "r²SCAN+U (U = 1.7 eV on Mn), with Bader's analysis of the density", "program": "our DFT code", "known_error": "In our tests on over 100 crystals, our DFT code's and VASP's mean charges of an element differed by 0.01 e in the median, and by about 0.3 e at most, in perchlorates, where our DFT code's match a calculation with all the electrons."}, "notes": ["Sites are numbered by element in the order of the structure's list, and are given only where an element's atoms differ by 0.05 e or more.", "A Bader charge is not an oxidation state: in a salt it's usually smaller, and in an alloy it also counts how the atoms share the space.", "Our own script averages the atoms' charges, and gives any maximum of the density on a bond between two like atoms of a non-metal or metalloid to those atoms.", "The remaining notes are on the crystal's structure and ground state.", "The measured crystal that matches it was made under high pressure, and may be only metastable at normal pressure.", "In our tests on oxides of divalent Mn or Ni, the gap in r²SCAN with a U was mostly too narrow, by up to 1.8 eV.", "r²SCAN+U can choose the wrong magnetic order, or give one to a crystal that really has none.", "With a U, an order of the d orbitals can distort a crystal far more than it really does."], "caution": "The crystal's structure or ground state is in some doubt; see the notes after the results.", "values": {"mean_charges_e": {"Mn": 1.72, "Si": 3.3, "O": -1.54}, "charges_of_unlike_sites_e": {"Mn1": 1.91, "Mn2": 1.91, "Mn3": 1.59, "Mn4": 1.59, "O1": -1.58, "O2": -1.51, "O3": -1.53, "O4": -1.54, "O5": -1.5, "O6": -1.58}, "mean_basin_volumes_Å3": {"Mn": 9.0, "Si": 2.9, "O": 12.8}}, "structure": {"origin_choice": 2, "cell": {"a": 11.811, "c": 11.895}, "sites": [["Mn", "8c", 0, 0, 0], ["Mn", "8d", 0, 0, 0.5], ["Mn", "8e", 0, 0.25, 0.3722], ["Mn", "16f", 0.126, 0.0019, 0.7512], ["Si", "4a", 0, 0.25, 0.125], ["Si", "4b", 0, 0.25, 0.625], ["Si", "16f", 0.1244, 0.4956, 0.7598], ["O", "16f", 0.035, 0.0495, 0.33], ["O", "16f", 0.0362, 0.4421, 0.8535], ["O", "16f", 0.0466, 0.153, 0.0385], ["O", "16f", 0.0532, 0.3426, 0.5354], ["O", "16f", 0.1485, 0.0409, 0.5444], ["O", "16f", 0.1677, 0.4676, 0.0624]], "relaxed_in": "r²SCAN+U (U = 1.7 eV on Mn)", "starting_structure": "a measured one from the Crystallography Open Database"}, "ground_state": {"method": "r²SCAN+U", "program": "our DFT code", "energy_above_hull_meV_per_atom": 40, "magnetic_order": "ferromagnetic", "kind_of_order_is_decided_in_this_method": false}, "notes_on_the_results": {"notes": ["The remaining notes are on the crystal's structure and ground state.", "The crystal's relaxation began in space group Ia-3d with 80 atoms in the primitive cell, and didn't keep that symmetry.", "The magnetic order is undecided, since the lowest states are too close to rank with confidence.", "The gap depends on the order: in r²SCAN+U and on the same k-points, another state, with opposed spins and no net moment, has a gap that is 0.17 eV wider."]}, "run_times": {"this_property": ["Our DFT code, r²SCAN+U single point with Bader charges (80 atoms, 4×4×4 k-mesh, spin-polarised): 4.4 min on 16 vCPUs (AMD EPYC)."]}}